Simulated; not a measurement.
{"material": "amorphous Al₁₃Te₈₇ oxide", "family": "optical oxide films and glasses", "design": {"base": "Te", "second": "Al", "second_percent": 13, "third": null, "third_percent": 0, "fourth": null, "fourth_percent": 0}, "nominal_atomic_percent": {"Al": 4.43, "O": 65.93, "Te": 29.64}, "method": "The learned potential PET-MAD-S 1.6 cooled 6 melts of about 99 atoms (starting temperature 2600 to 3100 K) at 58 to 68 K/ps, with its pressure corrected to DFT's, to 45% of their starting temperature, and then to 300 K in a few ps. r²SCAN+rVV10 then relaxed each glass's atoms and volume at 0 K. Springs kept the hot anions from pairing. So fast a quench leaves more disorder than a real glass has, and the composition may really crystallise or unmix. VASP then calculated the cells in r²SCAN+rVV10 at one k-point, without spin. A cell counts as relaxed if no force is over 0.15 eV/Å. A learned potential proposes how the ions follow a strain or a field, and directions in which it slides are pinned. That can leave one cell's modulus a fifth too high. The moduli are Voigt's averages, an upper bound. Neighbours are counted within 1.32 times the cation's usual distance to its three nearest anions, and their means are over the cations. The mean bond length averages each kind of bond's median. The formation energy is from the elements' crystals and molecules, whose runs had their own cutoff and k-meshes, with no correction. The electrons' responses are plain r²SCAN's. The spectrum is of independent electrons on a finer mesh, with the empty bands raised by HSE06's shift. Tauc's line is fitted where α is 30,000 to 200,000 per cm, and no gap is given where it ends well below the cells' lowest transitions. The index is at 633 nm, from ε∞ in a finite field, with that spectrum's dispersion.", "check_against_measurements": {"summary": "Against measurements on dense films and bulk glasses of oxides and oxynitrides, this method's mean error, and its root-mean-square error in a change, were: density 1% low and 5% (45 cases); Young's modulus 18% low and 21% (29 cases); index 1% high and 3% (34 cases); dielectric constant κ 3% low and 37% (76 cases); Tauc gap 13% low and 23% (31 cases, and 1 with no value). Over amorphous materials of all sorts, they were 1% high and 2% for 50 bond lengths, and 1% high and 13% for 53 coordination numbers. No formation energy or thermal conductivity was compared.", "properties": {"density": {"bar": "met", "least_change_taken_as_resolved": "12%"}, "Young's modulus": {"bar": "missed, with an error in a change of 21% (23% among films), against a bar of 11% and 64% for predicting no change", "least_change_taken_as_resolved": "26%"}, "refractive index": {"bar": "missed, with an error in a change of 4.1% among films, against a bar of 3.5% and 19% for predicting no change", "least_change_taken_as_resolved": "7%"}, "dielectric constant κ": {"bar": "missed, with an error in a change of 37% (45% among films), against a bar of 15% and 90% for predicting no change", "least_change_taken_as_resolved": "57%"}, "Tauc gap": {"bar": "missed, with an error in a change of 23%, against a bar of 9% and 39% for predicting no change", "least_change_taken_as_resolved": "26%"}, "mean bond length": {"bar": "missed, with an error in a change of 2.7% among films, against a bar of 2% and 22% for predicting no change", "least_change_taken_as_resolved": "4%"}, "mean coordination number": {"bar": "missed, with an error in a change of 13% (15% among films), against a bar of 10% and 69% for predicting no change", "least_change_taken_as_resolved": "17%"}}}, "density_g_per_cm3": {"mean": 5.383, "standard_error": 0.045, "cells": 6}, "youngs_modulus_gpa": {"mean": 50.609, "standard_error": 2.875, "cells": 6}, "refractive_index": {"mean": 2.135, "standard_error": 0.007, "cells": 4}, "static_dielectric_constant": {"mean": 19.804, "standard_error": 0.933, "cells": 4}, "tauc_gap_ev": {"mean": 3.498, "standard_error": 0.024, "cells": 4}, "mean_coordination": {"mean": 4.074, "standard_error": 0.048, "cells": 6}, "mean_bond_length_angstrom": {"mean": 1.935, "standard_error": 0.004, "cells": 6}, "formation_energy_ev_per_atom": {"mean": -1.318, "standard_error": 0.018, "cells": 6}, "reuss_lower_bound_on_youngs_modulus_gpa": 47.138, "neighbours": {"Al": {"O": {"number": 5.0, "median_distance_angstrom": 1.834}}, "O": {"Al": {"number": 0.331, "median_distance_angstrom": 1.834}, "Te": {"number": 1.774, "median_distance_angstrom": 1.954}}, "Te": {"O": {"number": 3.938, "median_distance_angstrom": 1.954}}}, "spectrum": {"note": "Near and below the gap it includes the defect states that so fast a quench leaves.", "photon_energy_ev": [2.5, 3.0, 3.5, 4.0, 4.5, 5.0, 5.5, 6.0, 6.5], "epsilon_2": [0.0, 0.0, 0.041, 0.472, 1.497, 2.803, 4.074, 5.055, 5.499]}, "notes_on_the_results": {"remarks": ["HSE06's highest filled and lowest empty levels at Γ, which may be a defect's, lie 3.44, 3.72, 3.55, 3.63 eV apart in the cells. It puts the six levels on each side of the gap 0.87 eV further apart, on average, than r²SCAN does.", "Tauc's line is fitted to the cells' mean r²SCAN spectrum of independent electrons, raised by that much, where α is 30,000 to 200,000 cm⁻¹. α first reaches 10,000 cm⁻¹ at 3.70 eV and 100,000 cm⁻¹ at 4.40 eV.", "The cells' own indices are 2.117, 2.133, 2.140, 2.149, and those cells' mean density is 5.337 g/cm³."]}, "run_times": ["melt and quench on the learned potential PET-MAD-S 1.6 (with VASP's single points, to correct its pressure), 6 runs (97 to 102 atoms): 5,020 to 8,030 s each on 4 vCPUs (AMD EPYC, Intel Xeon).", "r²SCAN+rVV10 relaxation in VASP, 6 runs (97 to 102 atoms): 309 to 1,465 s each on 16 vCPUs (AMD EPYC, Intel Xeon).", "r²SCAN response to a field in VASP, 4 runs (97 to 102 atoms): 992 to 2,359 s each on 16 vCPUs (AMD EPYC, Intel Xeon).", "r²SCAN+rVV10 force constants in VASP, 4 runs (97 to 102 atoms): 324 to 596 s each on 16 vCPUs (AMD EPYC, Intel Xeon).", "r²SCAN+rVV10 elastic constants in VASP, 6 runs (97 to 102 atoms): 440 to 1,053 s each on 16 vCPUs (AMD EPYC, Intel Xeon).", "HSE06 levels in VASP, 4 runs (97 to 102 atoms): 136 to 215 s each on 16 vCPUs (AMD EPYC, Intel Xeon).", "r²SCAN optical spectrum in VASP, 4 runs (97 to 102 atoms): 352 to 910 s each on 16 vCPUs (AMD EPYC, Intel Xeon)."]}